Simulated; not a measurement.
{"formula": "LiAgPb2Br6", "space_group": "R3", "property": "effective masses", "method": {"name": "r²SCAN+rVV10 without spin–orbit coupling or phonons, as the bare bands' conductivity masses, averaged over each edge's carriers at 300 K", "program": "The DFT code and BoltzTraP2 26.3.1"}, "notes": ["A carrier's mass is the harmonic mean over directions.", "The distance to the next band is the least at one k-point, among the states within 0.1 eV of the edge.", "Spin–orbit coupling on its heavy atoms can change the masses markedly.", "Coordinates of k are in the reciprocal axes of the conventional cell.", "The remaining notes are on the crystal's structure and ground state.", "r²SCAN+rVV10 puts Cu's and Ag's filled d levels too high, so such a compound's gap is typically 1 to 2 eV too narrow, and can close.", "With spin–orbit coupling a gap in r²SCAN+rVV10 is usually too narrow, so it needn't be nearer the real one than the gap without."], "caution": "Some of these results are doubtful; see the notes after them.", "values": {"electron_mass_mₑ": 1.5, "electron_masses_by_direction_mₑ": {"in the ab plane": 1.4, "along c": 1.6}, "electron_density_of_states_mass_mₑ": 6.6, "effective_density_of_conduction_states_at_300_K_per_cm3": 4.3e+20, "conduction_bottom_at": "near k = (0.37, −0.28, 0.36)", "distance_to_the_next_conduction_band_eV": 0.07, "hole_mass_mₑ": 4.6, "hole_masses_by_direction_mₑ": {"in the ab plane": 5.3, "along c": 3.6}, "hole_density_of_states_mass_mₑ": 13, "effective_density_of_valence_states_at_300_K_per_cm3": 1.1e+21, "valence_top_at": "near k = (0, 0.33, 0.67)", "distance_to_the_next_valence_band_eV": 0.0}, "structure": {"cell": {"a": 7.341, "c": 19.307}, "sites": [["Li", "3a", 0, 0, 0], ["Ag", "3a", 0, 0, 0.4992], ["Pb", "3a", 0, 0, 0.1979], ["Pb", "3a", 0, 0, 0.6947], ["Br", "9b", -0.0015, 0.616, 0.2602], ["Br", "9b", 0.0176, 0.3892, 0.7578]], "relaxed_in": "r²SCAN+rVV10", "starting_structure": "a calculated one from the Alexandria database"}, "ground_state": {"method": "r²SCAN+rVV10", "program": "dft", "energy_above_hull_meV_per_atom": 35, "magnetic_order": "none"}, "notes_on_the_results": {"notes": ["HSE06 puts the valence top at Γ, so the holes' masses may differ from these."], "on_the_method": {"known_error": "We have no test on bands as narrow as its holes', whose masses depend strongly on the functional, and whose real carriers often hop as small polarons."}}, "run_times": {"this_property": ["r²SCAN+rVV10 single point with band energies, 3 runs (10 atoms, 3×3×3 k-mesh): from 8 s (bands at 2 k-points) to 20 s (bands at 40 k-points) on 4 vCPUs (Intel Xeon), summing to 42 s.", "r²SCAN+rVV10 single point with band energies, 4 runs (10 atoms, 3×3×3 k-mesh): from 14 s (bands at 272 k-points) to 43 s (bands at 320 k-points) on 16 vCPUs (Intel Xeon), summing to 96 s.", "BoltzTraP2, band interpolation and Boltzmann transport (10 atoms, 6 bands, 570 irreducible k-points): 21 s on 4 vCPUs (Intel Xeon).", "Together these used 30 vCPU-minutes."]}}